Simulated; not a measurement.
{"formula": "BaSm2S4", "space_group": "Pnma", "property": "relaxed structure and formation energy", "method": {"name": "r²SCAN+rVV10", "program": "our DFT code", "known_error": "On compounds with a large volume per atom in our tests, it missed measured formation enthalpies by 0.06 eV per atom and volumes by 1.7% on average. Its competing phases and elements may have used any of our builds. Put on one zero, their energies agreed within 0.13 meV per atom in nine of ten, but about one magnetic run in fifty ended in another state."}, "notes": ["A learned potential took the relaxation's first steps, and DFT finished it. No distortion of lower symmetry was looked for, except any that an order of spins or orbitals brings, so the crystal may be unstable against one.", "The hull is built from a list of measured and predicted phases of these elements, in the same method. Most of those were relaxed by a learned potential and then loosely by DFT, which in a few left the potential's cell as it was.", "A label such as Sm1 counts that element's sites, in the structure's order.", "The formation energy is relative to bcc Ba, rhombohedral Sm and orthorhombic S₈.", "Sm is calculated as trivalent, with its 4f electrons held in the core, so their moment and levels are left out. Its PAW file is pslibrary's, regenerated with an added f projector that was set by agreement with VASP.", "Holding 4f in the core leaves false steps in formation energy from one lanthanide to the next. The energy above the hull mostly cancels these steps. A frozen 4f shell overstates the lanthanides' contraction. In our r²SCAN tests against measured cells, insulators' volumes were typically 2% too large with Pr or Nd and 1 to 2% too small with Dy to Tm, against 0.5% too large with Y, La or Lu. Sm's empty 4f level may really lie below the conduction band, and narrow the gap.", "The gap in r²SCAN+rVV10 is usually too narrow, unless a real 4f level lies inside it."], "structure": {"cell": {"a": 12.246, "b": 4.12, "c": 14.716}, "sites": [["Ba", "4c", 0.2463, 0.25, 0.1596], ["Sm", "4c", 0.0766, 0.25, 0.3932], ["Sm", "4c", 0.0757, 0.25, 0.8961], ["S", "4c", 0.0778, 0.25, 0.5803], ["S", "4c", 0.2886, 0.25, 0.8278], ["S", "4c", 0.369, 0.25, 0.5211], ["S", "4c", 0.4835, 0.25, 0.2822]], "relaxed_in": "r²SCAN+rVV10", "before_relaxation": {"source": "a measured one from the Crystallography Open Database", "space_group": "Pnma", "cell": {"a": 12.246, "b": 4.122, "c": 14.682}, "sites": [["Ba", "4c", 0.2455, 0.25, 0.1595], ["Sm", "4c", 0.0757, 0.25, 0.3928], ["Sm", "4c", 0.0757, 0.25, 0.8958], ["S", "4c", 0.08, 0.25, 0.5792], ["S", "4c", 0.2898, 0.25, 0.8264], ["S", "4c", 0.369, 0.25, 0.5214], ["S", "4c", 0.4841, 0.25, 0.2823]]}}, "values": {"formation_energy_eV_per_atom": -2.478, "energy_above_hull_meV_per_atom": 0, "band_gap_eV": 2.01, "gap_is_direct": true, "least_direct_gap_eV": 2.01, "density_g_per_cm3": 5.07, "volume_Å3_per_atom": 26.52, "magnetic_order_without_4f_moments": "none", "dimensions_of_bonding": 3, "is_polar": false, "nearest_neighbours_Å": {"Sm–S": 2.75, "Ba–S": 3.2}, "neighbours": {"Ba": "8 S at 3.20 to 3.42 Å", "Sm1 and Sm2": "6 S at 2.75 to 2.84 Å [SmS₆ octahedron, angles 82 to 110°]", "S1 and S2": "3 Sm at 2.75 to 2.82 Å and 2 Ba at 3.20 to 3.25 Å", "S3": "3 Sm (1 at 2.81 and 2 at 2.84 Å) and 2 Ba at 3.22 Å", "S4": "3 Sm (2 at 2.75 and 1 at 2.82 Å) and 2 Ba at 3.33 and 3.42 Å"}, "lowest_mixture_of_other_formulas": [{"formula": "Sm2S3", "space_group": "Pnma", "share_of_atoms": 0.714, "formation_energy_eV_per_atom": -2.435, "structure_is_from": "the Materials Project"}, {"formula": "BaS", "space_group": "Fm-3m", "share_of_atoms": 0.286, "formation_energy_eV_per_atom": -2.448, "structure_is_from": "the Materials Project"}], "energy_above_that_mixture_meV_per_atom": -40}, "measured": ["Measured at an unlisted temperature: a = 12.246 Å, b = 4.122 Å and c = 14.682 Å (Misawa et al., Journal of the Ceramic Society of Japan 117, 85, 2009; COD 1544501). The relaxed volume is 0.2% larger. In the measured cell, the relaxed fractional coordinates put every atom within 0.04 Å of its measured place.", "Measured: density 4.98 g/cm³ (CaFe2O4 type, X-ray density).", "Measured: density 4.98 g/cm³ (CaFe2O4 type, low-temperature modification, X-ray density).", "Measured: volume 26.47 Å³/atom (diffraction).", "Measured: volume 26.55 Å³/atom (diffraction)."], "notes_on_the_results": {"notes": ["Through its 8 S, Ba shares faces with 2 Ba and 2 Sm, edges with 5 Sm, and corners with 2 Ba and 8 Sm. Through its 6 S, Sm1 shares faces with 2 Ba, edges with 4 Sm, and corners with 6 Ba and 4 Sm (Sm–S–Sm 115 to 132°). Through its 6 S, Sm2 shares edges with 5 Ba and 4 Sm, and corners with 2 Ba and 4 Sm (Sm–S–Sm 115 to 132°).", "Learned potentials relaxed some other structures of this formula and put them higher, and DFT didn't calculate them. The nearest is in space group I-42d, and is estimated to lie about 60 meV per atom higher.", "The relaxed crystal is itself among the listed phases, one from the Materials Project, and the Materials Project or the COD lists a sample in its space group.", "No moments survive from a start with parallel spins.", "The band gap is direct, at Γ."]}, "run_times": {"relaxation_and_ground_state": ["The learned potential PET-OMat, first guess at the structure, which DFT may not use (28 atoms): 7 s on 4 vCPUs (Intel Xeon).", "Our DFT code, r²SCAN+rVV10 single point, 2 runs (28 atoms): 17 s (12 k-points, spin-polarised) and 17 s (81 k-points) on 16 vCPUs (AMD EPYC).", "Our DFT code, r²SCAN+rVV10 relaxation (28 atoms, 12 k-points, 5 steps): 18 s on 16 vCPUs (AMD EPYC).", "Our DFT code, r²SCAN+rVV10 single point with band energies, 2 runs (28 atoms, 12 k-points): 10 s (bands at 4 k-points) and 22 s (bands at 45 k-points) on 16 vCPUs (AMD EPYC).", "Together these used 23 vCPU-minutes."]}}